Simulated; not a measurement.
{"subject": "Diffusion of one Zn adatom on bare GaN(10-10)", "series": ["Adatoms on bare GaN(10-10), in which the adatom changes", "Zn adatoms on bare faces of compounds and semiconductors, in which the substrate changes"], "substrate": "The cell has Ga₄₈N₄₈ and one adatom, in 10.85 × 10.35 Å at 118°, and is 24.6 Å high. The slab was cut from the bulk crystal, with 4 bilayers and a bare, relaxed back. The lowest 2 are held. Its lattice constants are r²SCAN+rVV10's. The clean slab was relaxed in each semilocal method, also from one random shake, which found nothing lower by over 0.02 eV.", "method": {"r²SCAN+rVV10": "Plane-wave PAW in the DFT code, with a cutoff of 510 eV (the middle of a smooth one), 2 × 2 k-points centred on Γ, Gaussian smearing of 0.01 eV extrapolated to zero, and a dipole correction. Spin is collinear, with a free moment. Each site and saddle is converged to 0.03 eV/Å on DFT's own forces, and each saddle's DFT curvature along its path is negative or nearly zero, unless a doubt says otherwise. Forces had an SCF tolerance of 1e-6 eV an atom, which is looser than the default. Each energy had the default, and the program's search for lower electronic states.", "rev-vdW-DF2": "Converged in the same way in the same cell, with a cutoff of 510 eV. Its points began at r²SCAN+rVV10's, and it had no search of its own for other sites or paths.", "PBEsol": "Converged in the same way in the same cell, with a cutoff of 510 eV. Its points began at r²SCAN+rVV10's, and it had no search of its own for other sites or paths.", "HSE06+D3(BJ)": "Single points on r²SCAN+rVV10's structures, at 510 eV, with the search for lower electronic states. D3 has its published weights, under which its coefficients can jump along a path, so the barriers are HSE06's without it. Only each route's highest saddle was repeated.", "search": "The learned potential PET-MAD-S v1.6.0, corrected to this case's 32 r²SCAN+rVV10 points, proposed the structures. From 18 unlike places it found 2 sites and traced 3 paths between sites. Exchange with the surface's atoms isn't covered. Every energy here is DFT's, but which sites a saddle joins, and the stability of each point in other directions, rest on that corrected potential. Further rounds let routes stop at minima beneath the surface that lie above the lowest site, but DFT converged no lower route, so the sites and routes are the earlier rounds'.", "left_out": "The energies have no zero-point or thermal part, and no spin–orbit coupling. The cell is neutral, and the surface has no defects but those named."}, "known_errors": ["Against 87 measured barriers on flat faces, mostly of metals, r²SCAN+rVV10's median error is 26% (0.08 eV), more often too high than too low, which misses our mark of 20%. Between cases that share an adatom or a substrate and differ by over 0.1 eV, it has the right order in 169 of 186 pairs, with a mean error of 47% of the mean difference. The measurements have errors too, and those of different laboratories sometimes differ severalfold. Only 9 of them aren't on metals (Ge(001), Si(001), TiO2(110), graphene), and there the median error is 31% (0.09 eV), or 26% in PBEsol.", "Against 26 measured adsorption energies of metal atoms, nearly all on metals, r²SCAN+rVV10's median error is 26% (0.53 eV; always guessing the measured median gives 15%), and it binds too strongly in 21. That misses our mark of 10%.", "A harder search from other starts, begun on another potential, was made for 19 random cases of this sort (4 slower ones, on the less symmetric faces above all, had not ended, and may do worse). It changed 1 of 18 barriers by over 0.03 eV (+0.12 eV), and 3 more had a value in only one of the searches. Rearranged structures are only met by chance, and it met one over 0.1 eV below the usual search's lowest in 4 of those cases. In one its lowest site was 0.1 eV (3%) lower.", "Thicker or wider slabs of this sort weren't tried with an adatom."], "meanings": "An adsorption energy is from the clean slab and the free atom, and is negative where the atom binds. A barrier for hopping is the highest saddle on the lowest route that was found from the adatom's lowest site to a copy of it, less that site's energy. A structure counts as rearranged, and not as a site, if an atom of the slab has left its place, or if the adatom lies over 2 Å below where it would touch the slab from above (by covalent radii).", "doubts": ["Some of these results are doubtful; see the notes after them."], "energies_eV": {"barrier for hopping, in the easiest direction": {"r²SCAN+rVV10": 0.687, "rev-vdW-DF2": 0.476, "PBEsol": 0.594, "HSE06": 0.621}, "barrier for hopping, in any other direction": {"r²SCAN+rVV10": 0.921, "rev-vdW-DF2": 0.7, "PBEsol": 0.875, "HSE06": 0.798}, "adsorption energy": {"r²SCAN+rVV10": -1.203, "rev-vdW-DF2": -0.843, "PBEsol": -1.026, "HSE06+D3(BJ)": -1.1}, "adsorption energy in the rearranged structure": {"r²SCAN+rVV10": -1.302}}, "agreement_between_methods": ["The barrier for hopping spans 0.211 eV among these 4 methods, or 35% of their mean size.", "The adsorption energy spans 0.360 eV among these 4 methods, or 35% of their mean size.", "They agree on the sign of each energy that more than one of them gives."], "rates_per_second": {"about": "At 25, 100, 250 and 400 °C, for crossing one copy of that saddle from the site that its barrier counts from, by transition-state theory with no tunnelling or recrossing. Every method takes r²SCAN+rVV10's prefactors, which treat the adatom alone, on a held slab, as a quantum harmonic oscillator. The prefactors haven't been checked against measurements, and an error of 0.1 eV in a barrier changes a rate 49-fold at 25 °C and 5.6-fold at 400 °C.", "hopping, in the easiest direction": {"prefactor": "1.4e13, 1.4e13, 1.4e13, 1.4e13 (from vibrations of 2.3, 4.4 and 5.4 THz at the site, and 1.6 and 2.5 THz across the saddle)", "r²SCAN+rVV10": "3.5e1, 7.4e3, 3.3e6, 9.9e7", "rev-vdW-DF2": "1.3e5, 5.2e6, 3.6e8, 3.8e9", "PBEsol": "1.3e3, 1.3e5, 2.6e7, 4.9e8", "HSE06": "4.6e2, 5.8e4, 1.4e7, 3.1e8", "fastest_over_slowest": "3.7e3, 7.1e2, 1.1e2, 38"}, "hopping, in any other direction": {"prefactor": "3.7e13, 3.6e13, 3.5e13, 3.5e13 (from vibrations of 2.3, 4.4 and 5.4 THz at the site, and 0.6 and 2.6 THz across the saddle)", "r²SCAN+rVV10": "9.9e-3, 1.3e1, 4.7e4, 4.5e6", "rev-vdW-DF2": "5.4e1, 1.3e4, 6.4e6, 2.0e8", "PBEsol": "5.9e-2, 5.5e1, 1.3e5, 9.9e6", "HSE06": "1.2e0, 6.0e2, 7.3e5, 3.7e7", "fastest_over_slowest": "5.4e3, 9.7e2, 1.3e2, 45"}}, "routes_in_r²SCAN+rVV10": {"barrier for hopping, in the easiest direction": "The route runs along [1-210]. On the corrected potential the route has 1 move, of 3.2 Å, and advances by (-2.8, -1.5) Å.", "barrier for hopping, in any other direction": "The route runs across [1-210]. On the corrected potential the route has 2 moves, of 2.1 and 3.2 Å, and advances by (2.5, -4.6) Å."}, "sites_and_saddles_in_r²SCAN+rVV10": {"lowest site": {"nearest_neighbours_A": "1 N at 2.01, 1 Ga at 2.44", "height_over_the_clean_slab's_outermost_atom_A": 1.52, "most_displaced_atom_of_the_slab": "Ga, by 0.37 Å", "adatom's_Bader_charge_e": 0.34, "adatom's_Hirshfeld_moment_muB": 0.0, "highest_filled_and_lowest_empty_level_at_the_sampled_k_points_from_the_vacuum_eV": {"r²SCAN+rVV10": [-5.16, -3.59], "HSE06+D3(BJ)": [-5.36, -3.11]}, "atoms_around_the_adatom_A": "Zn 0.00 0.00 0.00; N 0.65 -1.19 -1.48; Ga -0.95 1.75 -1.41; Ga 1.76 0.16 -2.38; Ga -1.09 -1.39 -2.38; N -1.97 0.34 -2.41; N 0.79 1.84 -2.41; Ga 1.52 -2.80 -1.78; N 3.42 0.33 -1.52; N -2.14 -2.69 -1.52; N -1.83 3.37 -1.51; Ga -3.75 0.28 -1.78; Ga 1.81 3.29 -1.78"}, "saddle of the hop in the easiest direction": {"energy_over_the_lowest_site_eV": 0.687, "nearest_neighbours_A": "1 N at 2.82, 1 N at 2.83, 1 Ga at 2.85, 1 N at 2.89, 2 Ga at 3.01", "height_over_the_clean_slab's_outermost_atom_A": 1.76, "most_displaced_atom_of_the_slab": "Ga, by 0.12 Å", "adatom's_Bader_charge_e": 0.13, "adatom's_Hirshfeld_moment_muB": 0.0, "highest_filled_and_lowest_empty_level_at_the_sampled_k_points_from_the_vacuum_eV": {"r²SCAN+rVV10": [-5.42, -3.76], "HSE06+D3(BJ)": [-5.55, -3.29]}, "adatom's_rough_share_of_the_motion_along_the_path": 0.82, "atoms_around_the_adatom_A": "Zn 0.00 0.00 0.00; N 2.12 -0.66 -1.74; N -0.61 -2.14 -1.74; Ga 0.47 -0.87 -2.67; N -0.46 0.84 -2.73; Ga 0.53 2.27 -1.91; Ga -2.19 0.79 -1.91; Ga 3.25 0.65 -2.54; Ga -2.32 -2.37 -2.54"}, "saddle of the hop in another direction": {"energy_over_the_lowest_site_eV": 0.921, "nearest_neighbours_A": "1 N at 2.18, 1 Ga at 3.07", "height_over_the_clean_slab's_outermost_atom_A": 2.19, "most_displaced_atom_of_the_slab": "Ga, by 0.05 Å", "adatom's_Bader_charge_e": 0.09, "adatom's_Hirshfeld_moment_muB": 0.0, "highest_filled_and_lowest_empty_level_at_the_sampled_k_points_from_the_vacuum_eV": {"r²SCAN+rVV10": [-5.02, -4.4], "HSE06+D3(BJ)": [-5.07, -4.07]}, "adatom's_rough_share_of_the_motion_along_the_path": 0.89, "atoms_around_the_adatom_A": "Zn 0.00 0.00 0.00; N 0.05 -0.05 -2.18; Ga 0.93 -1.67 -2.41; Ga -1.65 -0.27 -3.01; Ga 1.16 1.26 -3.01; N -2.73 -1.57 -2.19; N 2.84 1.46 -2.19; Ga -1.56 2.91 -2.41"}, "rearranged structure": {"energy_over_the_lowest_site_eV": -0.099, "nearest_neighbours_A": "2 N at 1.93, 1 N at 1.96", "height_over_the_clean_slab's_outermost_atom_A": -0.23, "most_displaced_atom_of_the_slab": "Ga, by 3.20 Å, with its neighbours 1 N at 1.90 Å", "adatom's_Bader_charge_e": 1.08, "adatom's_Hirshfeld_moment_muB": 0.0, "highest_filled_and_lowest_empty_level_at_the_sampled_k_points_from_the_vacuum_eV": {"r²SCAN+rVV10": [-5.69, -3.69]}, "atoms_around_the_adatom_A": "Zn 0.00 0.00 0.00; N -1.08 -1.45 -0.68; N 1.80 0.12 -0.68; N -0.92 1.70 0.33; Ga -1.35 -0.85 -2.53; Ga 1.44 0.67 -2.53; Ga -2.60 1.41 -0.61; Ga 0.23 2.94 -0.61; Ga -0.13 -3.12 -0.57; Ga 2.68 -1.59 -0.57; Ga -2.83 -1.47 -0.02; Ga 2.77 1.57 -0.02; Ga -1.14 2.11 2.17; N 1.58 -2.90 0.21; N -2.27 0.87 -2.49; N 0.50 2.38 -2.49; N 0.35 -0.65 -3.42; N -3.67 0.12 0.26; N 1.90 3.14 0.26"}}, "clean_surface": {"band_edges_on_a_Γ_centred_2x2_mesh_from_the_vacuum_eV": {"r²SCAN+rVV10": [-5.87, -3.9], "HSE06+D3(BJ)": [-6.27, -3.46]}, "the_same_at_the_k_points_of_the_adatom's_runs,_which_can_miss_the_edges": {"r²SCAN+rVV10": [-5.87, -3.91], "HSE06+D3(BJ)": [-6.27, -3.46]}}, "free_atom": {"moment_muB": {"r²SCAN+rVV10": 0.0, "rev-vdW-DF2": 0.0, "PBEsol": 0.0, "HSE06+D3(BJ)": 0.0}}, "notes_on_the_results": {"doubts": ["r²SCAN+rVV10 converged on a lower minimum than the one given, which the search's last paths don't include, so it may have missed a lower site.", "The search met a structure in which the atom has gone beneath the surface, or displaced or reacted with its atoms, and which is 0.10 eV lower in r²SCAN+rVV10. So any barriers are those of a metastable adatom, and the barrier to that structure, which wasn't calculated, may be lower."]}, "run_times": ["r²SCAN+rVV10 relaxation of a clean slab (96 atoms): 100 s on 16 vCPUs (AMD EPYC).", "search for sites and paths on the learned potential PET-MAD-S v1.6.0 (97 atoms): 153 s on 8 vCPUs (AMD EPYC).", "r²SCAN+rVV10 single points that steer the search in the DFT code, 10 runs (97 atoms): 34 to 334 s each on 16 vCPUs (AMD EPYC, Intel Xeon).", "search for sites and paths on the learned potential PET-MAD-S v1.6.0, corrected to the DFT points so far, 5 runs (97 atoms): 142 to 509 s each on 8 vCPUs (AMD EPYC, Intel Xeon).", "r²SCAN+rVV10 points that settle a minimum, and its search for lower states, in the DFT code, 2 runs (97 atoms): 177 to 296 s each on 16 vCPUs (AMD EPYC, Intel Xeon).", "r²SCAN+rVV10 points that settle a saddle, and its search for lower states, in the DFT code, 2 runs (97 atoms): 401 to 1,842 s each on 16 vCPUs (Intel Xeon).", "r²SCAN+rVV10 single point of a clean slab, with the search for lower states, in the DFT code (96 atoms): 75 s on 16 vCPUs (AMD EPYC).", "r²SCAN+rVV10 states of a free atom in the DFT code (1 atoms): 29 s on 8 vCPUs (AMD EPYC).", "r²SCAN+rVV10 single point of a clean slab, for its band edges, in the DFT code (96 atoms): 11 s on one H200.", "r²SCAN+rVV10 single points for the adatom's vibrations in the DFT code, 3 runs (97 atoms): 99 to 159 s each on 16 vCPUs (AMD EPYC, Intel Xeon).", "rev-vdW-DF2 relaxation of a clean slab, 2 runs (96 atoms): 28 to 140 s each on 16 vCPUs (AMD EPYC).", "rev-vdW-DF2 single point of a clean slab, with the search for lower states, in the DFT code (96 atoms): 91 s on 16 vCPUs (AMD EPYC).", "rev-vdW-DF2 states of a free atom in the DFT code (1 atoms): 20 s on 8 vCPUs (AMD EPYC).", "rev-vdW-DF2 points that settle a minimum, and its search for lower states, in the DFT code (97 atoms): 163 s on 16 vCPUs (AMD EPYC).", "rev-vdW-DF2 points that settle a saddle, and its search for lower states, in the DFT code, 2 runs (97 atoms): 218 to 401 s each on 16 vCPUs (AMD EPYC).", "PBEsol relaxation of a clean slab, 2 runs (96 atoms): 22 to 100 s each on 16 vCPUs (AMD EPYC).", "PBEsol single point of a clean slab, with the search for lower states, in the DFT code (96 atoms): 62 s on 16 vCPUs (AMD EPYC).", "PBEsol states of a free atom in the DFT code (1 atoms): 13 s on 8 vCPUs (AMD EPYC).", "PBEsol points that settle a minimum, and its search for lower states, in the DFT code (97 atoms): 108 s on 16 vCPUs (AMD EPYC).", "PBEsol points that settle a saddle, and its search for lower states, in the DFT code, 2 runs (97 atoms): 131 to 271 s each on 16 vCPUs (AMD EPYC, Intel Xeon).", "HSE06+D3(BJ) single point of a clean slab, with the search for lower states, in the DFT code (96 atoms): 38 s on one H200.", "HSE06+D3(BJ) states of a free atom in the DFT code (1 atoms): 50 s on 8 vCPUs (AMD EPYC).", "HSE06+D3(BJ) single point of a clean slab, for its band edges, in the DFT code (96 atoms): 11 s on one H200.", "HSE06+D3(BJ) single points, with the search for lower states, in the DFT code (97 atoms): 78 s on one H100."]}